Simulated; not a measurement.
{"formula": "Cs2LiIrBr6", "space_group": "P-3m1", "property": "electric field gradients and quadrupole couplings", "method": {"name": "r²SCAN+rVV10", "program": "dft", "known_error": "These runs use's own PAW data, which differ from the ground state's."}, "notes": ["The gradients are for atoms at rest. Vzz is the tensor's principal value of largest size. A coupling is the size of eQVzz/h, for the isotope's tabulated quadrupole moment Q (Stone, IAEA, INDC(NDS)-0833, 2021).", "Spin–orbit coupling is left out, which can move the gradients at and beside Ir. In our tests it moved some heavy elements' by next to nothing, and Bi's in Bi₂Se₃ by over half.", "The remaining notes are on the crystal's structure and ground state.", "In our tests on compounds of Rh, Ir, Pd, Pt or Au with oxygen or a halogen, the gap in r²SCAN+rVV10 was typically 30 to 50% narrower than HSE06's, which may itself be too wide.", "With spin–orbit coupling a gap in r²SCAN+rVV10 is usually too narrow, so it needn't be nearer the real one than the gap without."], "values": {"sites": {"Cs": {"Vzz_1e21_V_per_m2": 4.53, "asymmetry": 0.0, "isotope": "133Cs", "quadrupole_coupling_size_MHz": 0.376, "highest_NQR_line_MHz": 0.08}, "Li": {"Vzz_1e21_V_per_m2": 0.015, "asymmetry": 0.0, "isotope": "7Li", "quadrupole_coupling_size_MHz": 0.015, "highest_NQR_line_MHz": 0.007}, "Ir": {"Vzz_1e21_V_per_m2": 0.34, "asymmetry": 0.0, "Vzz_axis": "along c", "isotope": "191Ir", "quadrupole_coupling_size_MHz": 6.67, "highest_NQR_line_MHz": 3.34}, "Br": {"Vzz_1e21_V_per_m2": 39.7, "asymmetry": 0.12, "isotope": "79Br", "quadrupole_coupling_size_MHz": 296, "highest_NQR_line_MHz": 149}}}, "structure": {"cell": {"a": 7.444, "c": 6.305}, "sites": [["Cs", "2d", "1/3", "2/3", 0.2507], ["Li", "1a", 0, 0, 0], ["Ir", "1b", 0, 0, 0.5], ["Br", "6i", 0.1594, 0.8406, 0.7286]], "relaxed_in": "r²SCAN+rVV10", "starting_structure": "a calculated one, made by putting other elements into a structure from the Materials Project or the Crystallography Open Database and relaxing it with the learned potential PET-OMat"}, "ground_state": {"method": "r²SCAN+rVV10", "program": "dft", "energy_above_hull_meV_per_atom": 0, "magnetic_order": "none"}, "notes_on_the_results": {"notes": ["By Löwdin's projections in the DFT code, Ir's d orbitals hold 7.80 electrons, and dxy + dx²−y² − (dxz + dyz)/2 − dz² is −0.01, with z along the axis of Vzz. These counts move charge from anions to cations, so they compare only between sites with like neighbours, and to about 0.03 electron. A positive imbalance makes Vzz more positive, but uneven p orbitals, which aren't counted, often outweigh it.", "The gradient at Ir is less sure than the known error says."]}, "run_times": {"this_property": ["r²SCAN+rVV10 single point with electric field gradients (10 atoms, 150 k-points): 26 s on 4 vCPUs (Intel Xeon).", "r²SCAN+rVV10 single point (10 atoms, 150 k-points): 26 s on 4 vCPUs (Intel Xeon).", "Together these used 3.5 vCPU-minutes."]}}